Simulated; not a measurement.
{"formula": "Pd7GeAs2", "space_group": "I4/mmm", "property": "orbital make-up of the electronic states", "method": {"name": "r²SCAN, with Löwdin's projections of the states", "program": "our DFT code", "known_error": "In our tests on 61 crystals, our DFT code and VASP agreed within 0.05 eV on a centre and 1 point on a share nine times in ten, but another choice of orbitals often changes a share by 10 to 60% of itself, and typically moves a centre by 0.1 eV, or by 0.3 for an early metal's d and 0.7 for a metal's p."}, "notes": ["Our DFT code projects the states on free atoms' orbitals, made orthogonal by Löwdin's method, and our own script averages over energy, so counts and shares are approximate.", "A shell's centre is the mean energy of the middle 80% of its filled states, over all its element's atoms, and its marks are the means around their 10% and 90% points. Its count includes its share of the bonds, so a formally empty shell has one too.", "Energies are from the Fermi level, and states are counted down to −12 eV, or −17 for Ge 4s, Ge 4p, As 4s and As 4p. A shell may have gaps between its marks, so its centre is a mean and needn't be a level. Weight in a distant band can pull a mark far out, and the centre too.", "Densities of states are of both spins, and are converged to about 5%, except beside narrow peaks and in dips. Those at the Fermi level are averaged over about 0.1 eV, so beside a steep edge they take in its tail.", "The rest of the states lies in shells that aren't named, such as most elements' outer s, or in no orbital, as between the atoms. Most metals' empty p shells aren't projected on, so their neighbours' counts and shares take in part of that weight."], "structure": {"cell": {"a": 3.949, "c": 20.459}, "sites": [["Pd", "2a", 0, 0, 0], ["Pd", "4d", 0, 0.5, 0.25], ["Pd", "8g", 0, 0.5, 0.0954], ["Ge", "2b", 0, 0, 0.5], ["As", "4e", 0, 0, 0.1704]], "relaxed_in": "r²SCAN", "starting_structure": "a calculated one from the Alexandria database"}, "values": {"filled_shells": {"Pd 4d": {"electrons_per_atom": 9.2, "centre_eV": -3.4, "lower_mark_eV": -5.5, "upper_mark_eV": -1.7}, "Ge 4s": {"electrons_per_atom": 1.5, "centre_eV": -8.92, "lower_mark_eV": -10.5, "upper_mark_eV": -1.6}, "Ge 4p": {"electrons_per_atom": 2.6, "centre_eV": -4.41, "lower_mark_eV": -6.2, "upper_mark_eV": -1.0}, "As 4s": {"electrons_per_atom": 1.6, "centre_eV": -12.34, "lower_mark_eV": -13.1, "upper_mark_eV": -5.1}, "As 4p": {"electrons_per_atom": 3.5, "centre_eV": -4.96, "lower_mark_eV": -6.7, "upper_mark_eV": -1.1}}, "states_at_the_fermi_level_per_eV_per_atom": 0.33, "mean_states_per_eV_per_atom_in_ranges_from_the_fermi_level": {"−1.5 to 0 eV": 0.47, "−0.3 to 0 eV": 0.28, "0 to 0.3 eV": 0.48, "0 to 1.5 eV": 0.47}, "shares_at_the_fermi_level_percent": {"Pd 4d": 51, "As 4p": 26, "Ge 4p": 10, "As 4s": 2, "Ge 4s": 2, "the rest": 10}, "states_at_the_fermi_level_per_eV_per_atom_of_its_element": {"Pd 4d": 0.24, "Ge 4s": 0.053, "Ge 4p": 0.34, "As 4s": 0.031, "As 4p": 0.42}}, "ground_state": {"method": "r²SCAN", "program": "our DFT code", "energy_above_hull_meV_per_atom": 63, "magnetic_order": "none"}, "notes_on_the_results": {"notes": ["Within 1.5 eV of the Fermi level the density of states, per eV and atom and averaged over about 0.1 eV, is highest (0.82) at −1.45 eV. Within 1.5 eV of the Fermi level it is lowest (0.26) at −0.30 eV."]}, "run_times": {"this_property": ["Our DFT code, r²SCAN single point with density of states (10 atoms, 9×9×9 k-mesh, 17×17×17 k-mesh for the density of states): 28 s on 16 vCPUs (AMD EPYC)."]}}